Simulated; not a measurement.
{"property": "XPS core-level shifts at a defect", "host": "zinc-blende GaSb", "formula": "GaSb", "space_group": "F-43m", "defect": "a vacancy of Ga", "symbol": "v_Ga(-3)", "charge": -3, "series": ["Core-level shifts of the host's atoms around native defects in zinc-blende GaSb"], "method": "Every value is calculated by DFT, and not measured, in the plane-wave PAW program VASP 6.6.1. The cell has 216 sites, on a lattice from r²SCAN in our DFT code, with one mean-value k-point, a cutoff of 410 eV, a finer grid for the density than usual and the PAW files Ga_GW and Sb_d_GW. The Ga that gets a hole has Ga_d_GW instead, whose d shell is in the valence, both with the hole and without, but not in the relaxation or the table of atoms. The start is the lowest state of this charge in an earlier search of many sites, shapes and spins, in r²SCAN and HSE06. Its relaxation is in the meta-GGA r²SCAN, as a closed shell. That state's bonds, charges and core levels are used to choose at most three atoms, within 5.5 Å of the defect. On that structure, r²SCAN, the screened hybrid HSE06 and the GGA PBEsol give each one's binding energy as the difference of two total energies (ΔSCF), without and with a whole core hole. Its electron leaves the cell, the valence electrons relax, and the atoms and the other core electrons are held. The hole has no spin, and there is no spin–orbit coupling. Such an energy holds a constant of the PAW file, so only its shift is given, from a reference in the same supercell. Our own code aligns each cell with the perfect one by its far atoms' core levels, and takes out the potential of a charged defect's images, as Kumagai and Oba's point charges (Phys. Rev. B 89, 195205) in the crystal's calculated static permittivity. Bader charges are from critic2, with the smooth valence density summed in the whole density's basins, so they can differ from all-electron ones. The warm-ups start from neutral atoms' density, which in a charged cell draws a harmless warning from VASP's mixer (BRMIX).", "definitions": "A positive shift is to a higher binding energy. It's that between two peaks of one sample, with one Fermi level, in the limit of few defects. A defect that moves the Fermi level also moves all the peaks together, which isn't counted. A charged defect's own potential is counted, with no screening by free carriers or by a nearby defect of the other sign. The initial-state part is from the Kohn–Sham core level in the ground state, and the screening part is the rest, which is negative where the electrons screen the hole better than at the reference. The final state is the one that an SCF with a closed shell reached, and there are no satellites, widths or intensities. Few atoms lie beside a dilute defect, so a shift doesn't show that its peak could be seen. A small v is a vacancy.", "lab_check": "This method missed its lab check, whose mark was a mean miss of 25%. On 36 shifts of a host's atom with one or two known bonds changed, r²SCAN's mean miss was 0.63 eV, or 56% of the measured shifts' mean size (59% in HSE06 and 52% in PBEsol). Of the 34 that were measured at 0.3 eV or more, it gave 33 the right sign and 1 almost no shift, but it gave the smaller shift of Si–H in silicon the wrong sign. All are lines of O, C, Si, Ge or As, so no metal's line was checked, and none was measured at a lone defect in a bulk crystal. They are of the same bond at a surface, at an interface or in a film, where its strain, screening and charge differ. Our shift was too large in 13 of the 14 where our defect was charged (mostly O–H), and too small in 15 of the 22 where it was neutral. On 6 shifts between two forms of a guest, mostly in heavily doped or implanted samples, r²SCAN's mean miss was 2.55 eV (89%), with every sign right. Most of that miss is from two shifts in SiO₂ between forms of opposite charge, which it made about 2.5 times too large.", "known_error": "In our tests in r²SCAN, a cell about twice as large moved 35 shifts at 16 charged defects by a mean 0.02 eV (1.5% of their mean size) and at most 0.08, and 12 shifts at 6 neutral ones by a mean 0.04 eV (6%) and at most 0.15, at a deep defect in silicon. A cutoff of 600 eV with harder PAW files for the light elements moved 20 shifts by a mean 0.01 eV (0.7%). Like atoms' core levels in the perfect cells differ by up to 0.04 eV, and mostly by under 0.01, so a shift of under 0.1 eV means little. Searching 61 defects again, with three times the random moves, found a lower state at 7 of their 183 stable charges (4%).", "notes": ["With one k-point, atoms that should be alike beside a deep defect in silicon can differ in their places and shifts, and the most shifted of them is the one given. This host's narrow gap probably gives it the same error."], "lines": [{"line": "Sb 3d", "atom": "Sb4", "which": "the Sb whose bonds the defect changes most, or one of several such, which is on or near a site of its own, 2.3 Å from the nearest part of the defect", "neighbours_in_r²SCAN": "3 Ga at 2.63 to 2.64 Å", "Bader_charge_in_r²SCAN_e": -0.2, "against": "the line of Sb in the perfect crystal", "shift_eV": {"r²SCAN": -1.08, "PBEsol": -0.97}, "no_value": {"HSE06": "A run crashed, or passed its limit of time or memory."}, "agreement_between_methods": "The two methods agree on the sign. They span 0.11 eV, or 11% of their mean size.", "parts_in_r²SCAN_eV": {"initial_state": -1.06, "screening": -0.02}, "alignment_and_images_included_in_r²SCAN_eV": -0.44, "reference_sites_in_r²SCAN": [{"neighbours": "4 Ga at 2.65 to 2.66 Å", "Bader_charge_e": -0.31}]}, {"line": "Ga 2p", "atom": "Ga12", "which": "of the Ga at and around the defect, the one with the largest initial-state shift, which is on or near a site of its own, 4.2 Å from the nearest part of the defect", "neighbours_in_r²SCAN": "4 Sb at 2.63 to 2.68 Å", "Bader_charge_in_r²SCAN_e": 0.28, "against": "the line of Ga in the perfect crystal", "shift_eV": {"r²SCAN": -0.68, "HSE06": -0.69, "PBEsol": -0.63}, "agreement_between_methods": "The three methods agree on the sign. They span 0.06 eV, or 9% of their mean size.", "parts_in_r²SCAN_eV": {"initial_state": -0.67, "screening": -0.01}, "alignment_and_images_included_in_r²SCAN_eV": -0.43, "reference_sites_in_r²SCAN": [{"neighbours": "4 Sb at 2.65 Å", "Bader_charge_e": 0.31}]}], "structure_in_r²SCAN": {"shape": "A 4-fold site of Ga is empty.", "largest_force_eV_per_Å": 0.04, "triplet_above_the_closed_shell_at_this_structure_and_k_point_eV": 0.73, "nearest_and_most_shifted_atoms": {"columns": "atom, x, y and z (Å from the defect's middle), Bader charge (e), and initial-state shift (eV; Ga 2p and Sb 3d) from its own site in the perfect crystal, or for one of the defect's own atoms from its reference. The initial-state shifts of Ga are rough here, with the d shell frozen, which has moved them by up to 0.6 eV, or more than their size", "rows": ["Sb1 -1.320 1.320 -1.320 -0.18 -1.01", "Sb2 1.334 -1.333 -1.359 -0.20 -1.06", "Sb3 -1.359 -1.333 1.334 -0.20 -1.06", "Sb4 1.334 1.359 1.334 -0.20 -1.06", "Ga5 -0.085 2.973 -2.973 +0.28 -0.64", "Ga6 -2.973 0.085 -2.973 +0.28 -0.64", "Ga7 -2.973 2.973 -0.084 +0.28 -0.64", "Ga8 -0.101 -2.977 2.977 +0.28 -0.64", "Ga9 2.977 -2.977 -0.102 +0.28 -0.64", "Ga10 2.977 0.102 2.977 +0.28 -0.64", "Ga11 -2.989 -2.989 0.093 +0.28 -0.65", "Ga12 0.093 -2.989 -2.989 +0.28 -0.65", "Ga13 2.990 -0.093 -2.989 +0.28 -0.65", "Ga14 0.094 2.990 2.989 +0.28 -0.65", "Ga15 -2.990 -0.093 2.989 +0.28 -0.65", "Ga16 2.990 2.990 0.094 +0.28 -0.65"]}, "primitive_cell_Å": ["3.0663 -3.0663 0.0000", "-3.0662 0.0000 -3.0659", "3.0663 3.0663 0.0000"], "supercell_matrix": [[3, 6, 3], [3, 0, 3], [3, 0, -3]], "nearest_image_Å": 18.4}, "run_times": ["r²SCAN relaxation in VASP, with core levels and a triplet's single point (215 atoms): 5,605 s on 16 vCPUs (Intel Xeon).", "r²SCAN relaxation of the perfect cell in VASP, with core levels (216 atoms): 5,455 s on 16 vCPUs (Intel Xeon).", "r²SCAN single point in VASP, and its Bader charges in critic2, 2 runs (215 to 216 atoms): 3,894 to 4,642 s each on 16 vCPUs (AMD EPYC, Intel Xeon).", "r²SCAN single points without a core hole and with each, in VASP, from a semilocal warm-up, 4 runs (215 to 216 atoms): 3,869 to 6,834 s each on 16 vCPUs (AMD EPYC, Intel Xeon).", "HSE06 single point without a core hole, in VASP, from a semilocal warm-up, 4 runs (215 to 216 atoms): 12,891 to 17,369 s each on 16 vCPUs (AMD EPYC, Intel Xeon).", "HSE06 single point in VASP, with no result as it passed its time limit: 25,204 s on 16 vCPUs (AMD EPYC).", "HSE06 single point with a core hole, in VASP, from a semilocal warm-up, 3 runs (215 to 216 atoms): 15,067 to 19,507 s each on 16 vCPUs (Intel Xeon).", "PBEsol single points without a core hole and with each, in VASP, from a semilocal warm-up, 4 runs (215 to 216 atoms): 2,411 to 4,994 s each on 16 vCPUs (AMD EPYC).", "PBEsol single point without a core hole, in VASP, from a semilocal warm-up (216 atoms): 2,911 s on 16 vCPUs (AMD EPYC)."]}